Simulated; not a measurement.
{"formula": "Yb2Ti2O7", "space_group": "Fd-3m", "property": "the elastic constants, and the bulk, shear and Young's moduli", "method": {"name": "small strains, starting from the crystal as relaxed in BEEF-vdW", "program": "VASP 6.6.1", "run_in": "BEEF-vdW", "as_run": ["VASP strained the relaxed crystal, in BEEF-vdW."], "in_general": "The cell is strained slightly along each independent direction, its atoms are relaxed, and the elastic constants are read from the stresses, in the ground state's own method and magnetic order. The moduli are Hill's means for a dense polycrystal at 0 K. They say how a perfect crystal gives at first, and nothing of when it yields or breaks. Our DFT code, VASP or ABINIT gives the forces and stresses, and our own scripts fit the constants to them. Outside our DFT code they also relax the atoms, and they correct VASP's stress for its cutoff.", "caveats": ["The ground state's runs didn't search the filling of the open d or f shell, so a state of lower energy, perhaps with a gap, may have been missed."]}, "notes": ["VASP strained the relaxed crystal, in BEEF-vdW."], "structure": {"origin_choice": 2, "cell": {"a": 10.177}, "sites": [["Yb", "16c", 0, 0, 0], ["Ti", "16d", 0.5, 0.5, 0.5], ["O", "8a", 0.125, 0.125, 0.125], ["O", "48f", 0.4212, 0.125, 0.125]], "relaxed_in": "BEEF-vdW", "starting_structure": "a measured one from the Crystallography Open Database"}, "values": {"bulk_modulus_in_GPa": null, "shear_modulus_in_GPa": null, "Young's_modulus_in_GPa": null}, "notes_on_the_results": {"notes": ["Stiffness: no result. A strained cell's calculation didn't finish."]}, "run_times": {"this_calculation": ["The learned potential PET-OMat, finite-difference Hessian to precondition DFT's relaxation (22 atoms): 10 s on 4 vCPUs (Intel Xeon).", "VASP, BEEF-vdW relaxation in a fixed cell for the elastic constants, unfinished (22 atoms, 8×8×8 k-mesh, spin-polarised): 5.0 h on 32 vCPUs (AMD EPYC).", "Together these used 160 vCPU-hours."]}}